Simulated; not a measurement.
{"formula": "MgHg2S3", "space_group": "Cmc2_1", "property": "surface energy and band edges", "of": {"face": "(1 0 0)", "termination": "HgS, with MgS at 2.01 Å beneath it as cut"}, "method": {"name": "r²SCAN+rVV10 on a slab, with HSE06 for the band edges that are marked so", "program": "dft", "known_error": "In our tests on ten faces, ionisation energies were on average 0.4 eV off in HSE06 and 0.8 in r²SCAN, and up to 1.1 and 1.7 too low (MgO), and seven faces' affinities 0.3 and 0.4 eV off on average, and up to 0.9 and 1.2; the surface energy is untested."}, "notes": ["The cut breaks 8.4 Hg–S (2.55 Å) bonds per nm², for the two new faces together.", "The slab is bare and stoichiometric. A learned potential (PET-OMat) chose its cut and starting positions, from which r²SCAN+rVV10 relaxed it, with its middle held. A reconstruction may have been missed.", "The values leave out spin–orbit coupling.", "The remaining notes are on the crystal's structure and ground state.", "Without spin–orbit coupling, a narrow gap in r²SCAN+rVV10 of a compound of Sb, Te, Hg or Tl can be too wide as well as too narrow."], "structure": {"cell": {"a": 12.297, "b": 7.113, "c": 6.719}, "sites": [["Mg", "4a", 0, 0.1656, 0], ["Hg", "8b", 0.1652, 0.3282, 0.4989], ["S", "4a", 0, 0.1514, 0.3625], ["S", "8b", 0.1608, 0.3306, 0.8799]], "relaxed_in": "r²SCAN+rVV10", "starting_structure": "a calculated one from the Alexandria database", "slab": {"atoms": 36, "thickness_A": 18.4, "surface_cell": {"a": 6.72, "b": 7.11, "gamma": 90.0}}}, "values": {"surface_energy_J_per_m2": 0.34, "ionisation_energy_eV": 6.1, "electron_affinity_eV": 4.97, "ionisation_energy_hse06_eV": 6.46, "electron_affinity_hse06_eV": 4.71, "gap_at_face_eV": 1.13, "tensile_surface_stress_averaged_over_directions_N_per_m": 0.1, "outer_atoms_move_out_from_slab_middle_A": {"S": 0.11, "Hg": -0.44}}, "ground_state": {"method": "r²SCAN+rVV10", "program": "dft", "energy_above_hull_meV_per_atom": 53, "magnetic_order": "none"}, "run_times": {"this_property": ["The learned potential PET-OMat, first guess at the structure, which DFT may not use (12 atoms): 8 s on 4 vCPUs (AMD EPYC).", "The learned potential PET-OMat, screening and relaxations of candidate slabs, 3 runs (at most 128 atoms): from 47 s (1 face) to 5.4 min (12 faces) on 16 vCPUs, summing to 7.0 min.", "r²SCAN+rVV10 relaxation in a fixed cell, 6 runs (cell with vacuum): from 13 s (24 atoms, 9 k-points, 5 steps) to 61 s (60 atoms, 6 k-points, 7 steps) on 16 vCPUs (AMD EPYC), summing to 3.1 min.", "r²SCAN+rVV10 single point, 7 runs: from 14 s (12 atoms, 36 k-points) to 32 s (24 atoms, 9 k-points, cell with vacuum) on 4 vCPUs (AMD EPYC), summing to 2.5 min.", "r²SCAN+rVV10 single point, 6 runs (cell with vacuum): from 13 s (24 atoms, 9 k-points) to 29 s (60 atoms, 6 k-points) on 16 vCPUs (AMD EPYC), summing to 1.9 min.", "r²SCAN+rVV10 single point with band energies, 3 runs (cell with vacuum): from 35 s (36 atoms, 9 k-points, bands at 16 k-points) to 60 s (60 atoms, 6 k-points, bands at 14 k-points) on 16 vCPUs (AMD EPYC), summing to 2.6 min.", "r²SCAN+rVV10 single point with band energies, 2 runs (12 atoms, bands at 1 k-point): 11 s (3×3×3 k-mesh) and 16 s (64 k-points) on 4 vCPUs (AMD EPYC).", "HSE06 single point (12 atoms, 64 k-points): 25 s on 16 vCPUs (AMD EPYC).", "HSE06 single point, 3 runs (cell with vacuum): from 28 s to 36 s (both of those: 24 atoms, 4 k-points) on 16 vCPUs (AMD EPYC), summing to 92 s.", "Together these used 4.6 vCPU-hours.", "These runs were for 3 cuts of its faces together."]}}